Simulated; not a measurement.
{"formula": "SrLaMgTaO6", "space_group": "Pc", "property": "point defect", "of": {"defect": "O vacancy", "site": ["O", "2a", 0.0004, 0.4804, 0.7882]}, "method": {"name": "HSE06 supercell at one k-point, with the atoms held where r²SCAN left them after a search in PBEsol, and corrected for its size", "program": "VASP 6.6.1, with our DFT code for the band gap and the permittivities, and pydefect 0.10.1 for the correction", "known_error": "Seven anion vacancies' levels were 0.5 eV from measured ones on average."}, "notes": ["The remaining notes are on the crystal's structure and ground state.", "In a wide-gap oxide of Ti, V, Nb, Ta, Mo or W, the gap in r²SCAN is typically 0 to 15% below the measured edge of absorption, by our tests."], "caution": "Some of these results are doubtful; see the notes after them.", "values": {"host_band_gap_eV": 5.8, "stable_charges": [2, 1, 0, -1], "transition_levels": [{"charges": "+2/+1", "above_valence_band_eV": 3.56, "below_conduction_band_eV": 2.24}, {"charges": "+1/0", "above_valence_band_eV": 4.3, "below_conduction_band_eV": 1.5}, {"charges": "0/-1", "above_valence_band_eV": 5.13, "below_conduction_band_eV": 0.67}]}, "structure": {"cell": {"a": 5.629, "b": 5.666, "c": 9.751, "beta": 125.24}, "sites": [["Sr", "2a", 0, 0.2248, 0], ["La", "2a", 0.4856, 0.2854, 0.4982], ["Mg", "2a", 0.2448, 0.248, 0.7501], ["Ta", "2a", 0.7448, 0.247, 0.2497], ["O", "2a", 0.0004, 0.4804, 0.7882], ["O", "2a", 0.068, 0.0427, 0.2914], ["O", "2a", 0.4407, 0.4652, 0.2169], ["O", "2a", 0.5013, 0.0345, 0.7092], ["O", "2a", 0.5651, 0.2691, 0.0067], ["O", "2a", 0.9074, 0.2355, 0.4943]], "relaxed_in": "r²SCAN", "starting_structure": "a calculated one from the Materials Project"}, "ground_state": {"method": "r²SCAN", "program": "our DFT code", "energy_above_hull_meV_per_atom": 0, "magnetic_order": "none"}, "notes_on_the_results": {"notes": ["Charges from +2 to −2 were calculated, in a supercell of 80 atoms whose images lie 11.3 Å apart. There, at one mean-value k-point, away from Γ, VASP relaxed 14 defect structures with PBEsol, and then, with r²SCAN, the best at each charge that the defect held. A relaxation stops, often at its first step in the second functional, once it is predicted to gain under 4 meV more in the first or 8 meV in the second, and that gain is counted. One that runs out of steps may have up to 50 meV left. The size correction (after Kumagai and Oba) uses a static permittivity of 23 to 25 by axis. Of three sites it is on the one that is lowest at a charge of +2, by 0.05 and 0.11 eV in PBEsol. Its other charges were started only there, and on another site its levels may differ. Of the six sites that O has, only three were calculated.", "VASP then ran HSE06 on five of the defect's structures and on the perfect cell, with the atoms held. Those are the states that were stable in r²SCAN or might become so, and the hybrid hasn't tested any other charge. The valence-band top is the perfect cell's highest level, moved by r²SCAN's step from its k-point to the true top, and the gap of 5.8 eV is HSE06's by our DFT code. These values leave out spin–orbit coupling, which narrows the ground state's gap by 0.04 eV.", "As the Fermi level rises through the gap, the defect's charge goes from +2 to +1, then 0, then −1. (+2/+1) lies 3.56 eV above the valence-band top and 2.24 eV below the conduction-band bottom. (+1/0) lies 4.30 eV above the valence-band top and 1.50 eV below the conduction-band bottom. (0/−1) lies 5.13 eV above the valence-band top and 0.67 eV below the conduction-band bottom.", "Counting from the valence-band top, the study from r²SCAN's energies, in the same gap, has (+2/+1) at 3.54 eV; (+1/0) at 4.33 eV; (0/−1) at 5.10 eV; (−1/−2) at 5.76 eV.", "At a charge of +2, its nearest Ta (at first 1.99 Å away) moves about 0.2 Å outwards, and its nearest Mg (at first 2.09 Å away) moves about 0.2 Å outwards. At a charge of +1, with one unpaired electron and 40% of the atoms' spin on one Ta and one La, its nearest Ta (at first 1.99 Å away) moves about 0.15 Å outwards, and its nearest Mg (at first 2.09 Å away) moves about 0.1 Å outwards. At a charge of 0, its nearest Ta (at first 1.99 Å away) moves by under 0.05 Å on average, and its nearest Mg (at first 2.09 Å away) moves by under 0.05 Å on average. At a charge of −1, with one unpaired electron and 74% of the atoms' spin on one Ta, its nearest Ta (at first 1.99 Å away) moves about 0.15 Å inwards, and its nearest Mg (at first 2.09 Å away) moves by under 0.05 Å on average.", "Much of the conduction-band bottom lies on La, whose 4f levels r²SCAN misplaces, so the defect's levels are less sure than usual.", "In the study in r²SCAN, the last electron at a charge of −1 is bound hardly more deeply, if at all, than one that traps itself in the perfect crystal, which gains 0.68 eV with its self-interaction avoided. So it may belong or pass to the host, and that charge may not be stable. In such a compound of Ta, HSE06's gap may be too wide as well as too narrow, and the levels' depths err with it."]}, "run_times": {"this_property": ["Our DFT code, r²SCAN single point (20 atoms, 36 k-points): 13 s on 4 vCPUs (Intel Xeon).", "Our DFT code, HSE06 single point with band energies (20 atoms, 24 k-points, bands at 2 k-points): 91 s on 16 vCPUs (AMD EPYC).", "Our DFT code, r²SCAN single point with band energies (20 atoms, 80 k-points, bands at 4 k-points): 25 s on 4 vCPUs (Intel Xeon).", "Our DFT code, r²SCAN DFPT Γ-point phonons, permittivity and Born charges with their ground state (20 atoms, 36 k-points, further k-points of its own for the field's response): 65 s on 16 vCPUs (AMD EPYC).", "pydefect, finite-size charge corrections, 19 runs: 2 to 4 s each on 4 vCPUs, summing to 46 s.", "Its runs, timed or not, include those on the perfect crystal, and the semilocal search for the defect's structures."]}}